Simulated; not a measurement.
{"formula": "LaNiPtGa2", "space_group": "P4/nmm", "property": "Bader charges", "method": {"name": "r²SCAN, with Bader's analysis of the density", "program": "our DFT code", "known_error": "In our tests on over 100 crystals, our DFT code's and VASP's mean charges of an element differed by 0.01 e in the median, and by about 0.3 e at most, in perchlorates, where our DFT code's match a calculation with all the electrons."}, "notes": ["Sites are numbered by element in the order of the structure's list, and are given only where an element's atoms differ by 0.05 e or more.", "A Bader charge is not an oxidation state: in a salt it's usually smaller, and in an alloy it also counts how the atoms share the space.", "Our own script averages the atoms' charges, and gives any maximum of the density on a bond between two like atoms of a non-metal or metalloid to those atoms.", "Electrons between the atoms, as in an electride, count as an atom's unless the density has a maximum there.", "The values leave out spin–orbit coupling."], "caution": "The crystal's structure or ground state is in some doubt; see the notes after the results.", "structure": {"origin_choice": 2, "cell": {"a": 4.181, "c": 10.377}, "sites": [["La", "2c", 0.25, 0.25, 0.263], ["Ni", "2c", 0.25, 0.25, 0.6258], ["Pt", "2a", 0.75, 0.25, 0], ["Ga", "2b", 0.75, 0.25, 0.5], ["Ga", "2c", 0.25, 0.25, 0.858]], "relaxed_in": "r²SCAN", "starting_structure": "a calculated one from the Open Quantum Materials Database"}, "values": {"mean_charges_e": {"La": 1.55, "Ni": -0.76, "Pt": -0.92, "Ga": 0.06}, "charges_of_unlike_sites_e": {"Ga1": -0.12, "Ga2": 0.25}, "mean_basin_volumes_Å3": {"La": 21.0, "Ni": 16.7, "Pt": 21.9, "Ga": 15.6}}, "ground_state": {"method": "r²SCAN", "program": "our DFT code", "energy_above_hull_meV_per_atom": 43, "magnetic_order": "none"}, "notes_on_the_results": {"notes": ["The remaining notes are on the crystal's structure and ground state.", "Another structure of this formula, one from OQMD in space group P4/nmm too but with its atoms arranged differently, lies 34 meV per atom below the crystal."]}, "run_times": {"this_property": ["Our DFT code, r²SCAN single point with Bader charges (10 atoms, 486 k-points): 41 s on 4 vCPUs (Intel Xeon)."]}}